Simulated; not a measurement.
{"formula": "BaGeB2Se6", "space_group": "P1", "property": "spin–orbit splittings at the band edges", "method": {"name": "r²SCAN with spin–orbit coupling", "program": "dft", "known_error": "In our tests on 11 semiconductors with no atom heavier than tellurium, r²SCAN's split-off energies were typically 5% under the measured ones (in Carrier and Wei, arXiv:cond-mat/0403409), while its gaps are usually too narrow, and its spin splittings have had only one test against measurement (Sakano et al., arXiv:1205.3005)."}, "notes": ["The bands, and so the gap, were made self-consistent with spin–orbit coupling, with no atom moved.", "Coordinates of k are in the reciprocal axes of the conventional cell.", "The remaining notes are on the crystal's structure and ground state.", "The gap in r²SCAN is typically 20 to 30% too narrow, by our tests."], "caution": "Some of these results are doubtful; see the notes after them.", "values": {"r²SCAN_gap_without_the_coupling_eV": 2.15, "r²SCAN_gap_with_the_coupling_eV": 2.06, "valence_top_at": "near k = (0.02, −0.02, 0)", "conduction_bottom_at": "near k = (0.37, −0.54, 0.44)", "valence_spin_splitting_meV": 6, "valence_spin_splitting_coefficient_α_eV_Å": 0.15, "conduction_spin_splitting_meV": 27}, "structure": {"cell": {"a": 6.151, "b": 6.289, "c": 6.422, "alpha": 102.78, "beta": 98.16, "gamma": 100.88}, "sites": [["Ba", "1a", 0, 0, 0], ["Ge", "1a", 0.4555, 0.2016, 0.5928], ["B", "1a", 0.185, 0.6051, 0.4301], ["B", "1a", 0.6118, 0.4665, 0.1904], ["Se", "1a", 0.1144, 0.3165, 0.5376], ["Se", "1a", 0.3106, 0.565, 0.1492], ["Se", "1a", 0.3901, 0.8558, 0.6922], ["Se", "1a", 0.5648, 0.1526, 0.2479], ["Se", "1a", 0.7351, 0.4302, 0.8992], ["Se", "1a", 0.8817, 0.7108, 0.3939]], "relaxed_in": "r²SCAN", "starting_structure": "a guess, made by putting other elements into another crystal's structure, and relaxing or resizing it with learned potentials"}, "ground_state": {"method": "r²SCAN", "program": "dft", "energy_above_hull_meV_per_atom": 0, "magnetic_order": "none"}, "notes_on_the_results": {"notes": ["Without the coupling, the valence edge at Γ has three levels within 336 meV. With it, the second pair of levels there lies 222 meV lower than the first, and the third 574 meV lower. The closest fit to one threefold level has a split-off energy of 402 meV. That doesn't count as a value, since levels so far apart may be unrelated, and fit by chance.", "Without the coupling, the conduction edge isn't a threefold level that lies clear of the other bands, so it gets no split-off energy.", "Spins at the valence edge: the band's two branches lie 6.3 meV apart. The edge lies 0.027 Å⁻¹ from Γ, where time reversal makes them meet, and under 1 meV higher than the band there. Near Γ they part by 2αk, with a linear coefficient α of 0.15 eV Å roughly along [2 3 1], 0.12 roughly along [3 −1 1], and next to nothing at right angles to both. The spins mix Rashba's pattern with a radial one. Their component along any one axis makes up at most 67% of their squared length, with each direction of k weighted by its splitting squared. But the spin–orbit field that splits the branches keeps less to one axis than the spins do, since they follow it more fully along some axes than along others. The field's share, which is the largest α² over the sum of α² along α's three principal axes, is 61%, and counts as the overall share. Rashba's pattern makes up 61% of the spins' squared length, with the same weights.", "Spins at the conduction edge: the band's two branches lie 27 meV apart. The edge lies 0.176 Å⁻¹ from the zone-boundary point k = (0.5, −0.5, 0.5), where time reversal makes them meet, and 63 meV lower than the band there. That is more than the splitting, so the edge has been moved by something else, and no linear coefficient describes it. Close to that point the band's branches part by 2αk, with α of 0.13 eV Å roughly along [2 0 3], 0.10 roughly along [0 3 1], and next to nothing at right angles to both, which doesn't count as the edge's."]}, "run_times": {"this_property": ["r²SCAN+SOC single point with band energies (10 atoms, 48 k-points, with a search for the band edges over many further k-points): 56 s on 16 vCPUs (AMD EPYC)."]}}